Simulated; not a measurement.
{"formula": "BN", "space_group": "P6_3/mmc", "property": "Seebeck coefficient against doping and temperature", "of": {"carriers": "electrons"}, "method": {"name": "Boltzmann equation at a constant relaxation time, on HSE06's bands with spin–orbit coupling, as our own script fitted them to its levels and r²SCAN's", "program": "The DFT code and BoltzTraP2 26.3.1"}, "notes": ["BoltzTraP2 interpolated the bands from 191 k-points that symmetry leaves distinct, and misses further points near the edges by about 3 meV.", "Each mass is that of one parabolic band with as many electrons and the same conductivity or Seebeck coefficient.", "The values without an axis are for grains of all orientations side by side.", "While one sign of carrier conducts, the coefficient depends on how the relaxation time changes with energy, and not on its length. The second set of values has scattering in proportion to the density of states, which in doped crystals missed measurements by more, nearly always falling short, and sometimes had the wrong sign.", "Doping only moves the Fermi level in the static crystal's bands, which is crude at 10²¹ per cm³. Phonon drag and polarons are left out, and whether the crystal can be so doped or so heated isn't calculated.", "The remaining notes are on the crystal's structure and ground state.", "A crystal with this formula and space group has been made, but this one began from another, predicted structure, and needn't have the same arrangement of atoms.", "The gap in r²SCAN+rVV10 is typically 20 to 30% too narrow, by our tests."], "caution": "Some of these results are doubtful; see the notes after them.", "structure": {"cell": {"a": 2.5, "c": 6.587}, "sites": [["B", "2b", 0, 0, 0.25], ["N", "2c", "1/3", "2/3", 0.25]], "relaxed_in": "r²SCAN+rVV10", "starting_structure": "a calculated one from the Alexandria database"}, "values": {"net_doping_per_cm3": [1e+18, 1e+19, 1e+20, 1e+21], "seebeck_coefficient_microvolt_per_K": {"300 K": [-477, -282, -113, -32], "600 K": [-570, -373, -187, -63], "900 K": [-628, -430, -240, -97]}, "seebeck_coefficient_with_scattering_by_density_of_states_microvolt_per_K": {"300 K": [-425, -233, -78, -13], "600 K": [-516, -320, -139, -26], "900 K": [-569, -372, -183, -41]}, "seebeck_coefficient_by_axis_microvolt_per_K": {"a": {"300 K": [-476, -281, -112, -31], "600 K": [-569, -372, -186, -63], "900 K": [-627, -430, -239, -97]}, "c": {"300 K": [-478, -283, -114, -33], "600 K": [-572, -375, -189, -65], "900 K": [-630, -433, -242, -96]}}, "conductivity_over_relaxation_time_1e18_per_ohm_m_s": {"300 K": [0.051, 0.51, 5.0, 43], "600 K": [0.049, 0.49, 4.8, 43], "900 K": [0.047, 0.47, 4.7, 42]}, "conductivity_over_relaxation_time_by_axis_1e18_per_ohm_m_s": {"a": {"300 K": [0.057, 0.57, 5.5, 48], "600 K": [0.055, 0.55, 5.4, 47], "900 K": [0.053, 0.52, 5.2, 46]}, "c": {"300 K": [0.039, 0.39, 3.8, 35], "600 K": [0.038, 0.38, 3.8, 35], "900 K": [0.037, 0.37, 3.7, 34]}}, "fermi_level_above_the_conduction_band_bottom_eV": {"300 K": [-0.08, -0.01, 0.08, 0.36], "600 K": [-0.21, -0.09, 0.05, 0.35], "900 K": [-0.37, -0.19, 0.01, 0.34]}, "conductivity_mass_in_electron_masses": {"300 K": [0.55, 0.55, 0.57, 0.65], "600 K": [0.57, 0.57, 0.58, 0.66], "900 K": [0.59, 0.6, 0.6, 0.67]}, "seebeck_mass_in_electron_masses": {"300 K": [0.88, 0.88, 0.9, 1.1], "600 K": [0.9, 0.91, 0.92, 1.1], "900 K": [0.95, 0.95, 0.96, 1.2]}, "highest_power_factor_over_relaxation_time_1e10_W_per_m_K2_s": {"300 K": 6.4, "600 K": 18, "900 K": 39}, "doping_at_that_power_factor_per_cm3": {"300 K": 8e+19, "600 K": 3e+20, "900 K": 1e+21}, "seebeck_coefficient_at_that_power_factor_microvolt_per_K": {"300 K": -129, "600 K": -123, "900 K": -97}, "with_a_coefficient_of_at_least_100_microvolt_per_K": {"highest_power_factor_over_relaxation_time_1e10_W_per_m_K2_s": {"900 K": 39}, "doping_at_that_power_factor_per_cm3": {"900 K": 9e+20}, "seebeck_coefficient_at_that_power_factor_microvolt_per_K": {"900 K": -101}}, "gap_of_these_bands_eV": 4.87}, "ground_state": {"method": "r²SCAN+rVV10", "program": "dft", "energy_above_hull_meV_per_atom": 0, "magnetic_order": "none"}, "notes_on_the_results": {"notes": ["The bands are r²SCAN's, corrected by a fit to HSE06's own levels at 68 k-points. Near the edges the fit misses a point that is left out of it by about 1 meV, on average.", "The bands have a gap of 4.87 eV, against a gap of 4.16 eV in r²SCAN with spin–orbit coupling.", "Within 0.3 eV of their bottom, the conduction bands have minima at K (2 valleys). Valleys with a barrier of under 15 meV between them count as one.", "The highest power factor is sought among the dopings of 10¹⁷ to 10²¹ per cm³ that give the coefficient the carriers' own sign, and leave the Fermi level within 0.5 eV of the gap. At 900 K it is still rising at one of those limits. At 900 K its coefficient is under 100 μV/K in size, so the carriers' own conduction of heat would leave a poor thermoelectric."], "on_the_method": {"known_error": "In our only tests with gaps over 1 eV in r²SCAN, on three oxides and TiCoSb, whose gaps reach 2.2 eV, it fell short of all 14 measured coefficients, typically by a third."}}, "run_times": {"this_property": ["r²SCAN single point, 2 runs (4 atoms): 3 s (324 k-points) and 4 s (1,350 k-points) on 4 vCPUs (AMD EPYC).", "r²SCAN single point with band energies, 4 runs (4 atoms, 324 k-points): from 3 s (bands at 15 k-points) to 5 s (bands at 158 k-points) on 4 vCPUs (AMD EPYC), summing to 15 s.", "r²SCAN+SOC single point with band energies, 4 runs (4 atoms, 324 k-points): from 5 s (bands at 18 k-points) to 9 s (bands at 93 k-points) on 4 vCPUs (AMD EPYC), summing to 30 s.", "Gaussian-process model of a hybrid's correction to the bands, 3 runs: 1 to 2 s each on 4 vCPUs (AMD EPYC), summing to 5 s.", "HSE06+SOC single point with band energies, 2 runs (4 atoms, 192 k-points, light settings): 14 s (bands at 28 k-points) and 14 s (bands at 20 k-points) on 16 vCPUs (AMD EPYC).", "BoltzTraP2, band interpolation and Boltzmann transport (4 atoms, 4 bands, 191 irreducible k-points): 13 s on 4 vCPUs (AMD EPYC).", "BoltzTraP2, band interpolation and search for valleys (4 atoms, 4 bands, 191 irreducible k-points): 8 s on 4 vCPUs (AMD EPYC).", "Together these used 13 vCPU-minutes."]}}